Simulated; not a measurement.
{"formula": "PbMnI4", "space_group": "C2/m", "property": "refractive index and optical absorption", "method": {"name": "r²SCAN+U+rVV10 by independent particles, moved to HSE06's gap, without excitons, local fields, phonons or spin–orbit coupling", "program": "dft", "known_error": "We have no test on magnets, and in our tests on 54 other crystals with direct gaps over 1.2 eV, it missed the refractive index measured below the gap by 3% on average."}, "notes": ["The onsets share the error of HSE06's gap. In our tests on 44 magnetic insulators of 3d metals, HSE06 missed the measured gap, mostly an edge of absorption, by 0.7 eV on average, and was usually too wide.", "The remaining notes are on the crystal's structure and ground state.", "In our tests on five chlorides and bromides, the gap in r²SCAN with a U was up to 1.5 eV too narrow.", "With spin–orbit coupling a gap in r²SCAN+U+rVV10 is usually too narrow, so it needn't be nearer the real one than the gap without.", "r²SCAN+U+rVV10 can choose the wrong magnetic order, or give one to a crystal that really has none."], "caution": "Some of these results are doubtful; see the notes after them.", "structure": {"cell": {"a": 15.674, "b": 4.316, "c": 7.731, "beta": 118}, "sites": [["Pb", "2a", 0, 0, 0], ["Mn", "2d", 0, 0.5, 0.5], ["I", "4i", 0.1228, 0, 0.7645], ["I", "4i", 0.3712, 0, 0.6772]], "relaxed_in": "r²SCAN+U+rVV10 (U = 1.7 eV on Mn)", "starting_structure": "a calculated one from the Alexandria database"}, "values": {"refractive_index_at_long_wavelengths": 2.34, "electronic_permittivity": 5.49, "refractive_index_at_589_nm": 2.49, "refractive_index_at_589_nm_by_polarisation": {"nearly perpendicular to the bc plane": 2.4, "along b": 2.49, "at 9° from c": 2.59}, "birefringence_at_long_wavelengths": 0.14, "birefringence_at_589_nm": 0.183, "abbe_number": 12, "onset_of_direct_absorption_at_1_per_μm_eV": 3.55, "onset_above_band_gap_eV": 0.31, "onset_of_direct_absorption_at_10_per_μm_eV": 3.79, "direct_absorption_at_589_nm_per_μm": 0, "efficiency_of_an_ideal_solar_cell_0.5_μm_thick_by_direct_absorption_percent": 1.1}, "ground_state": {"method": "r²SCAN+U+rVV10", "program": "dft", "energy_above_hull_meV_per_atom": 21, "magnetic_order": "antiferromagnetic"}, "notes_on_the_results": {"notes": ["Every transition is moved up by 0.34 eV, which makes the least direct gap 3.25 eV, as in HSE06. That is also its band gap, to within 0.02 eV.", "The transition across r²SCAN+U+rVV10's least direct gap is forbidden or nearly so: its Kane energy 2|p|²/m is under 0.01 eV. The first transition at that point whose mean Kane energy is 1 eV or more lies 0.24 eV higher.", "Some polarisation reaches 1 per μm at 3.50 eV, and at 3.66 eV all of them do, a spread of 0.16 eV. The first polarisation lies at 17° from c and the last along b, 90° apart.", "Up to 10 eV, the mean ε₂, smoothed by 0.1 eV, has a peak of 12 at 4.7 eV.", "In a magnet one shift for all transitions is crude, and those within an ion's own shell, which colour many such crystals, are missing. Local fields would lower the index and the absorption most for light polarised perpendicular to its layers. In our tests on four layered semiconductors, that index less the one within the layers was 0.2 to 0.6 too high, so a large birefringence may be half the real one, and a small one many times too small or of the wrong sign. If p, d or f levels of Pb and I form a band edge, spin–orbit coupling mixes them, which can brighten a weak or forbidden transition, though not one that parity forbids, and can shrink the spread between polarisations.", "Spin–orbit coupling, which is left out, narrows the band gap by an estimated 0.70 eV, and may move the onsets by as much. The Abbe number would be lower, with the edge so near to blue light. A solar cell's efficiency could be far from this one."]}, "run_times": {"this_property": ["HSE06 single point with band energies (12 atoms, 24 k-points, bands at 5 k-points, spin-polarised): 89 s on 16 vCPUs (Intel Xeon).", "PBEsol+U single point (12 atoms, 12 k-points, spin-polarised): 12 s on 4 vCPUs (Intel Xeon).", "HSE06 single point (12 atoms, 24 k-points, spin-polarised): 98 s on 16 vCPUs (Intel Xeon).", "r²SCAN+U+rVV10 single point with independent-particle optics (12 atoms, 120 k-points, 60-point k-mesh for the optics, 185 bands, k·p interpolation between the k-points, spin-polarised): 79 s on 16 vCPUs (Intel Xeon).", "r²SCAN+U+rVV10 single point with independent-particle optics (12 atoms, 120 k-points, 1 k-point for the optics, 41 empty bands, spin-polarised): 41 s on 16 vCPUs (Intel Xeon).", "Together these used 83 vCPU-minutes."]}}